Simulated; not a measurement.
{"material": "amorphous Sn₅₇Ga₂₃Ge₂₀ oxide", "family": "amorphous oxide semiconductors", "design": {"base": "Sn", "second": "Ga", "second_percent": 23, "third": "Ge", "third_percent": 20, "fourth": null, "fourth_percent": 0}, "nominal_atomic_percent": {"Ga": 7.97, "Ge": 6.93, "O": 65.34, "Sn": 19.76}, "method": "One cell of this glass, which learned potentials quenched from the melt and DFT then relaxed. One cell's values scatter about the glass's. Springs kept the hot anions from pairing. So fast a quench leaves more disorder than a real glass has, and the composition may really crystallise or unmix. VASP then calculated the cells in r²SCAN+rVV10 at one k-point, without spin. A cell counts as relaxed if no force is over 0.15 eV/Å. A learned potential proposes how the ions follow a strain or a field, and directions in which it slides are pinned. That can leave one cell's modulus a fifth too high. The moduli are Voigt's averages, an upper bound. Neighbours are counted within 1.32 times the cation's usual distance to its three nearest anions, and their means are over the cations. The mean bond length averages each kind of bond's median. The formation energy is from the elements' crystals and molecules, whose runs had their own cutoff and k-meshes, with no correction. The electrons' responses are plain r²SCAN's. ε∞ is from our DFT code, by perturbation theory on a 3×3×3 mesh, with the cells as VASP had relaxed them. The ions' part of κ is VASP's, with Born charges from a finite field at one k-point. The spectrum is VASP's, of independent electrons on a 3×3×3 mesh, with the empty bands raised by HSE06's shift. Tauc's line is fitted where α is 30,000 to 200,000 per cm, and no gap is given where it ends well below the cells' lowest transitions. The index is at 633 nm, from our DFT code's ε∞, with that spectrum's dispersion.", "check_against_measurements": {"summary": "Against measurements on dense films and bulk glasses of oxides and oxynitrides, this method's mean error, and its root-mean-square error in a change, were: density 1% low and 5% (45 cases); Young's modulus 18% low and 21% (29 cases); index 1% high and 3% (34 cases); dielectric constant κ 3% low and 37% (76 cases); Tauc gap 13% low and 23% (31 cases, and 1 with no value). Over amorphous materials of all sorts, they were 1% high and 2% for 50 bond lengths, and 1% high and 13% for 53 coordination numbers. No formation energy or thermal conductivity was compared. Those cases had ε∞ from VASP's finite field at one k-point, so the index and κ with our DFT code's ε∞ haven't been compared with measurements.", "properties": {"density": {"bar": "met", "least_change_taken_as_resolved": "12%"}, "Young's modulus": {"bar": "missed, with an error in a change of 21% (23% among films), against a bar of 11% and 64% for predicting no change", "least_change_taken_as_resolved": "26%"}, "refractive index": {"bar": "missed, with an error in a change of 4.1% among films, against a bar of 3.5% and 19% for predicting no change", "least_change_taken_as_resolved": "7%"}, "dielectric constant κ": {"bar": "missed, with an error in a change of 37% (45% among films), against a bar of 15% and 90% for predicting no change", "least_change_taken_as_resolved": "57%"}, "mean bond length": {"bar": "missed, with an error in a change of 2.7% among films, against a bar of 2% and 22% for predicting no change", "least_change_taken_as_resolved": "4%"}, "mean coordination number": {"bar": "missed, with an error in a change of 13% (15% among films), against a bar of 10% and 69% for predicting no change", "least_change_taken_as_resolved": "17%"}}}, "atoms_in_the_cell": {"Ga": 8, "Ge": 7, "O": 66, "Sn": 20}, "density_g_per_cm3": 6.065, "youngs_modulus_gpa": 99.891, "mean_coordination": 5.486, "mean_bond_length_angstrom": 1.991, "formation_energy_ev_per_atom": -1.777, "static_dielectric_constant": 16.15, "refractive_index": 2.061, "bulk_modulus_gpa": 112.176, "shear_modulus_gpa": 36.953, "electronic_dielectric_constant": 4.07, "hse06_gap_between_levels_at_gamma_ev": 2.507, "failures": [], "structure_from_the_learned_potential": {"cubic_cell_side_angstrom": 10.731, "positions_angstrom": {"Ga": [[2.478, 2.101, 8.251], [7.289, 8.333, 3.969], [1.957, 4.857, 9.804], [5.047, 6.083, 4.155], [3.858, 9.749, 7.769], [1.227, 8.697, 9.556], [4.431, 8.797, 5.082], [10.457, 7.684, 3.0]], "Ge": [[7.994, 0.996, 4.939], [0.143, 0.492, 2.131], [10.301, 0.373, 7.961], [0.302, 5.184, 7.144], [3.63, 4.861, 6.781], [1.777, 6.624, 4.704], [2.876, 9.945, 0.793]], "O": [[2.981, 0.557, 10.361], [10.422, 3.744, 6.238], [9.336, 4.083, 2.28], [0.169, 0.342, 3.923], [6.808, 3.912, 2.529], [2.503, 4.727, 5.393], [4.2, 6.994, 2.197], [8.004, 7.652, 7.3], [7.544, 10.347, 10.291], [1.762, 4.648, 7.947], [7.993, 4.872, 6.154], [0.487, 7.128, 9.038], [9.239, 1.826, 8.65], [3.684, 0.801, 7.736], [2.981, 9.152, 6.286], [0.585, 2.193, 1.416], [4.258, 4.635, 3.292], [4.513, 10.017, 1.433], [3.589, 6.429, 7.497], [3.338, 5.981, 10.332], [9.088, 7.745, 4.412], [10.429, 9.315, 1.931], [1.921, 8.541, 0.551], [3.486, 7.082, 4.713], [5.307, 10.554, 5.588], [0.121, 10.193, 9.452], [5.617, 9.114, 3.529], [7.289, 2.515, 0.319], [4.697, 2.2, 4.857], [9.483, 1.273, 6.216], [4.771, 3.677, 0.049], [1.122, 3.346, 3.718], [0.887, 6.073, 3.203], [6.051, 5.908, 8.658], [5.384, 8.612, 7.817], [2.469, 4.086, 1.481], [3.795, 1.93, 2.504], [8.606, 8.032, 10.003], [6.869, 1.034, 3.377], [3.04, 8.755, 9.049], [7.48, 8.74, 2.001], [9.033, 2.128, 3.992], [6.24, 0.467, 8.226], [8.064, 9.952, 4.987], [6.107, 5.909, 0.765], [6.749, 6.575, 3.306], [5.696, 8.284, 10.277], [3.322, 9.97, 3.879], [3.918, 3.212, 7.413], [9.69, 5.061, 8.29], [0.571, 6.542, 6.076], [9.445, 6.808, 1.619], [2.224, 3.009, 9.819], [1.067, 8.301, 4.259], [5.195, 5.05, 5.84], [5.982, 7.544, 5.401], [6.972, 3.234, 8.486], [0.458, 5.111, 0.139], [9.164, 0.693, 1.528], [7.143, 2.071, 6.106], [8.315, 5.04, 10.655], [0.259, 9.807, 6.539], [1.876, 0.179, 1.91], [0.909, 1.481, 7.587], [8.763, 10.001, 7.759], [2.09, 1.513, 5.239]], "Sn": [[7.158, 9.029, 8.738], [2.593, 2.095, 0.852], [0.526, 4.32, 2.032], [4.248, 5.154, 1.332], [4.902, 0.465, 3.566], [8.843, 9.415, 0.754], [5.248, 1.55, 6.697], [5.553, 8.274, 1.566], [8.017, 2.397, 2.217], [3.127, 3.136, 4.085], [6.679, 6.17, 6.738], [0.175, 2.149, 5.053], [7.445, 1.426, 9.447], [6.483, 4.407, 10.082], [4.416, 7.196, 9.121], [9.3, 8.787, 6.163], [7.846, 5.522, 1.975], [1.712, 10.135, 5.028], [9.725, 6.283, 10.036], [8.602, 3.289, 7.17]]}}, "structure_relaxed_by_dft": {"cubic_cell_side_angstrom": 10.717, "positions_angstrom": {"Ga": [[2.463, 2.121, 8.216], [7.312, 8.342, 3.949], [1.946, 4.858, 9.788], [5.047, 6.095, 4.136], [3.873, 9.75, 7.779], [1.219, 8.679, 9.548], [4.448, 8.793, 5.089], [10.464, 7.676, 2.979]], "Ge": [[7.995, 0.976, 4.945], [0.161, 0.502, 2.131], [10.258, 0.365, 7.949], [0.282, 5.184, 7.132], [3.608, 4.877, 6.774], [1.776, 6.62, 4.702], [2.877, 9.924, 0.789]], "O": [[2.986, 0.548, 10.334], [10.399, 3.744, 6.221], [9.321, 4.069, 2.274], [0.185, 0.347, 3.928], [6.794, 3.906, 2.546], [2.477, 4.753, 5.379], [4.205, 7.006, 2.196], [8.018, 7.6, 7.296], [7.545, 10.333, 10.26], [1.75, 4.637, 7.925], [7.972, 4.845, 6.133], [0.478, 7.102, 9.019], [9.192, 1.815, 8.646], [3.661, 0.811, 7.704], [2.988, 9.138, 6.298], [0.605, 2.194, 1.406], [4.246, 4.636, 3.288], [4.525, 10.02, 1.423], [3.554, 6.442, 7.499], [3.334, 5.979, 10.319], [9.096, 7.705, 4.392], [10.429, 9.313, 1.926], [1.907, 8.513, 0.569], [3.489, 7.087, 4.706], [5.331, 10.548, 5.578], [0.058, 10.156, 9.474], [5.628, 9.112, 3.515], [7.24, 2.504, 0.336], [4.692, 2.203, 4.853], [9.479, 1.252, 6.214], [4.737, 3.657, 0.062], [1.119, 3.337, 3.713], [0.891, 6.065, 3.193], [6.029, 5.89, 8.645], [5.393, 8.597, 7.804], [2.463, 4.092, 1.474], [3.796, 1.936, 2.502], [8.592, 8.008, 9.987], [6.869, 1.02, 3.378], [3.042, 8.752, 9.058], [7.503, 8.755, 1.974], [9.026, 2.129, 3.998], [6.194, 0.473, 8.226], [8.092, 9.915, 4.977], [6.09, 5.886, 0.763], [6.75, 6.579, 3.283], [5.703, 8.27, 10.263], [3.328, 9.97, 3.886], [3.908, 3.228, 7.405], [9.656, 5.039, 8.285], [0.547, 6.557, 6.072], [9.441, 6.79, 1.595], [2.212, 3.008, 9.801], [1.076, 8.302, 4.256], [5.175, 5.055, 5.833], [5.996, 7.543, 5.391], [6.936, 3.235, 8.474], [0.448, 5.104, 0.141], [9.161, 0.71, 1.527], [7.14, 2.06, 6.108], [8.288, 5.013, 10.637], [0.266, 9.779, 6.555], [1.896, 0.185, 1.91], [0.885, 1.476, 7.597], [8.733, 9.969, 7.725], [2.095, 1.525, 5.261]], "Sn": [[7.167, 9.0, 8.72], [2.62, 2.102, 0.833], [0.524, 4.305, 2.028], [4.226, 5.161, 1.336], [4.9, 0.467, 3.553], [8.87, 9.428, 0.717], [5.239, 1.557, 6.689], [5.57, 8.28, 1.565], [8.003, 2.389, 2.228], [3.124, 3.139, 4.084], [6.67, 6.151, 6.722], [0.178, 2.148, 5.057], [7.397, 1.428, 9.445], [6.449, 4.39, 10.075], [4.415, 7.19, 9.112], [9.323, 8.723, 6.155], [7.839, 5.505, 1.967], [1.725, 10.129, 5.043], [9.701, 6.264, 10.033], [8.585, 3.28, 7.172]]}}, "run_times": ["r²SCAN response to a field in our DFT code, 4 runs (101 atoms): 28 to 34 s each on one H100."]}